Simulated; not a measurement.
{"series": "Adatoms on one layer of pseudomorphic Pt on W(110)", "what_changes": "the adatom", "about": "These values are gathered from the members' own records, and the series may have further members that aren't given here. A pair of members is compared in the methods that have both. The methods disagree on it if two put it in opposite orders, each by more than any stated margin, and it's otherwise too close to tell if one is within that margin. Signs are counted likewise. A percentage is null where the mean size is within the margin. Agreement between methods doesn't show that they're right.", "quantities": [{"quantity": "barrier for hopping, in the easiest direction, in eV", "methods_and_checks": ["Plane-wave PAW in the DFT code. Sites and paths were searched on a learned potential that was corrected to each member's first method, and were converged in every semilocal one, while any hybrid's values are single points. A barrier for hopping is the highest saddle on the lowest route that was found from the adatom's lowest site to a copy of it, less that site's energy. On flat faces, mostly of metals, r²SCAN+rVV10's barriers have a median error of 26% against 87 measurements, which misses our mark of 20%. No strained, capped, alloyed or partly covered metal was among them."], "members": [{"member": "Cu", "r²SCAN+rVV10": 0.301, "PBEsol": 0.321, "RPBE": 0.22}, {"member": "Mo", "note": "Its own record lists a doubt.", "r²SCAN+rVV10": 0.495, "PBEsol": 1.038, "RPBE": 0.621}, {"member": "Ru", "r²SCAN+rVV10": 0.531, "PBEsol": 0.644, "RPBE": 0.48}, {"member": "W", "r²SCAN+rVV10": 1.409, "PBEsol": 1.316, "RPBE": 1.204}, {"member": "Pt", "r²SCAN+rVV10": 0.406, "PBEsol": 0.445, "RPBE": 0.336}], "agreement": {"margin": 0.02, "all methods": {"on_each_member's_sign": {"agree": 5, "disagree": 0}, "on_each_pair's_order": {"agree": 9, "disagree": 1}}, "PBEsol against r²SCAN+rVV10": {"on_each_member's_sign": {"agree": 5, "disagree": 0}, "on_each_pair's_order": {"agree": 9, "disagree": 1}, "mean_difference": 0.124, "mean_absolute_difference_as_percent_of_the_mean_size": 25.7, "mean_absolute_difference_in_changes_between_members_as_percent_of_their_mean_size": 58.3}, "RPBE against r²SCAN+rVV10": {"on_each_member's_sign": {"agree": 5, "disagree": 0}, "on_each_pair's_order": {"agree": 9, "disagree": 1}, "mean_difference": -0.0562, "mean_absolute_difference_as_percent_of_the_mean_size": 17.0, "mean_absolute_difference_in_changes_between_members_as_percent_of_their_mean_size": 29.6}}}, {"quantity": "adsorption energy, in eV", "methods_and_checks": ["Plane-wave PAW in the DFT code. Sites and paths were searched on a learned potential that was corrected to each member's first method, and were converged in every semilocal one, while any hybrid's values are single points. An adsorption energy is from the clean slab and the free atom, and is negative where the atom binds. Against 26 measured adsorption energies of metal atoms, nearly all on metals, r²SCAN+rVV10's median error is 26% (0.53 eV; always guessing the measured median gives 15%), and it binds too strongly in 21. That misses our mark of 10%."], "members": [{"member": "Cu", "r²SCAN+rVV10": -3.435, "PBEsol": -3.396, "RPBE": -2.516}, {"member": "Mo", "note": "Its own record lists a doubt.", "r²SCAN+rVV10": -3.335, "PBEsol": -4.4, "RPBE": -2.984}, {"member": "Ru", "r²SCAN+rVV10": -4.229, "PBEsol": -4.849, "RPBE": -3.47}, {"member": "W", "r²SCAN+rVV10": -5.104, "PBEsol": -5.946, "RPBE": -4.489}, {"member": "Pt", "r²SCAN+rVV10": -4.87, "PBEsol": -5.124, "RPBE": -3.924}], "agreement": {"margin": 0.02, "all methods": {"on_each_member's_sign": {"agree": 5, "disagree": 0}, "on_each_pair's_order": {"agree": 9, "disagree": 1}}, "PBEsol against r²SCAN+rVV10": {"on_each_member's_sign": {"agree": 5, "disagree": 0}, "on_each_pair's_order": {"agree": 9, "disagree": 1}, "mean_difference": -0.548, "mean_absolute_difference_as_percent_of_the_mean_size": 13.4, "mean_absolute_difference_in_changes_between_members_as_percent_of_their_mean_size": 56.2}, "RPBE against r²SCAN+rVV10": {"on_each_member's_sign": {"agree": 5, "disagree": 0}, "on_each_pair's_order": {"agree": 9, "disagree": 1}, "mean_difference": 0.718, "mean_absolute_difference_as_percent_of_the_mean_size": 17.1, "mean_absolute_difference_in_changes_between_members_as_percent_of_their_mean_size": 30.0}}}, {"quantity": "barrier for exchange with a surface atom, in eV", "methods_and_checks": ["Plane-wave PAW in the DFT code. Sites and paths were searched on a learned potential that was corrected to each member's first method, and were converged in every semilocal one, while any hybrid's values are single points. In an exchange the adatom takes a surface atom's place, and that atom becomes the adatom. On flat faces, mostly of metals, r²SCAN+rVV10's barriers have a median error of 26% against 87 measurements, which misses our mark of 20%. No strained, capped, alloyed or partly covered metal was among them."], "members": [{"member": "Mo", "note": "Its own record lists a doubt.", "r²SCAN+rVV10": 0.93, "PBEsol": 0.601, "RPBE": 0.788}, {"member": "W", "r²SCAN+rVV10": 0.595, "PBEsol": 0.484, "RPBE": 0.532}], "agreement": {"margin": 0.02, "all methods": {"on_each_member's_sign": {"agree": 2, "disagree": 0}, "on_each_pair's_order": {"agree": 1, "disagree": 0}}, "PBEsol against r²SCAN+rVV10": {"on_each_member's_sign": {"agree": 2, "disagree": 0}, "on_each_pair's_order": {"agree": 1, "disagree": 0}, "mean_difference": -0.22, "mean_absolute_difference_as_percent_of_the_mean_size": 28.9, "mean_absolute_difference_in_changes_between_members_as_percent_of_their_mean_size": 65.1}, "RPBE against r²SCAN+rVV10": {"on_each_member's_sign": {"agree": 2, "disagree": 0}, "on_each_pair's_order": {"agree": 1, "disagree": 0}, "mean_difference": -0.102, "mean_absolute_difference_as_percent_of_the_mean_size": 13.4, "mean_absolute_difference_in_changes_between_members_as_percent_of_their_mean_size": 23.6}}}]}